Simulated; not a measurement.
{"formula": "Ca2Ru2O7", "space_group": "Fd-3m", "property": "Raman spectrum", "method": {"name": "harmonic modes at Γ, from force constants by displacements in r²SCAN", "program": "The DFT code, with our own scripts for the modes and their symmetries", "known_error": "In our tests on 11 magnets with a gap, ten of them with a U, half of 62 measured Raman lines were met within 1.2%, and nine in ten within 3.8%."}, "notes": ["The magnetic order has less symmetry than the atoms, and the modes are averaged over its domains, so any splitting that it causes is left out.", "Scattering by magnons is left out.", "The remaining notes are on the crystal's structure and ground state.", "A real form can lie above another if it is made at high pressure or temperature. DFT can also misrank two forms, as r²SCAN puts rutile above anatase, and hcp Co above bcc.", "r²SCAN can choose the wrong magnetic order, or give one to a crystal that really has none."], "caution": "The crystal's structure or ground state is in some doubt; see the notes after the results.", "structure": {"origin_choice": 2, "cell": {"a": 10.196}, "sites": [["Ca", "16c", 0, 0, 0], ["Ru", "16d", 0.5, 0.5, 0.5], ["O", "8a", 0.125, 0.125, 0.125], ["O", "48f", 0.4311, 0.125, 0.125]], "relaxed_in": "r²SCAN", "starting_structure": "a calculated one from the Materials Project"}, "values": {"lines_allowed_by_symmetry": 6, "strongest_line_cm-1": null, "strongest_line_percent_of_area": null, "strongest_line_efficiency_1e-9_per_cm_per_sr": null, "total_efficiency_1e-9_per_cm_per_sr": null, "lines": [{"frequency_cm-1": 272, "symmetry": "T2g", "kinetic_energy_and_motion": "O 100%"}, {"frequency_cm-1": 305, "symmetry": "Eg", "kinetic_energy_and_motion": "O 100%"}, {"frequency_cm-1": 405, "symmetry": "T2g", "kinetic_energy_and_motion": "O 100%"}, {"frequency_cm-1": 483, "symmetry": "T2g", "kinetic_energy_and_motion": "O 100%"}, {"frequency_cm-1": 487, "symmetry": "A1g", "kinetic_energy_and_motion": "O 100%"}, {"frequency_cm-1": 759, "symmetry": "T2g", "kinetic_energy_and_motion": "O 100%; stretches Ru–O"}], "optical_modes_by_where_symmetry_allows_them": {"Raman": "A1g + Eg + 4T2g", "infrared": "7T1u", "neither Raman nor infrared": "3A2u + 3Eu + 2T1g + 4T2u"}}, "ground_state": {"method": "r²SCAN", "program": "dft", "energy_above_hull_meV_per_atom": 9, "magnetic_order": "antiferromagnetic"}, "notes_on_the_results": {"notes": ["The lines' areas aren't calculated. The DFT code gives a magnet's only in a GGA, and in PBEsol without a U this one has no gap, or almost none.", "A separate calculation of its harmonic spectrum, by frozen waves, found no imaginary mode at its own wavevectors.", "The remaining notes are on the crystal's structure and ground state.", "The crystal lies 9 meV per atom above another structure of this formula, one built by analogy with a form of Ca₂Os₂O₇, in space group Ima2.", "In its magnetic order, a distortion shifts atoms by up to 0.05 Å, which is averaged out in the structure that is given.", "Without a U, the gap in r²SCAN of a compound with moments on an open d shell can be several times too narrow.", "The ground state leaves out spin–orbit coupling, which is strong on Ru, and can change or remove the moments, and with them the order and any gap."]}, "run_times": {"this_property": ["r²SCAN finite-difference Γ-point phonons with their ground state (44 atoms, 72 k-points, spin-polarised): 60 min on 16 vCPUs (AMD EPYC).", "PBEsol single point (44 atoms, 36 k-points, spin-polarised): 59 s on 4 vCPUs (AMD EPYC).", "Together these used 16 vCPU-hours."]}}